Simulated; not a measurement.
{"formula": "Ba3CaAg2", "space_group": "C2/m", "property": "electric field gradients and quadrupole couplings", "method": {"name": "r²SCAN", "program": "dft", "known_error": "In our tests on 74 crystals, none a known magnet or with a U, 83 quadrupole couplings lay typically 10% from the measured ones, but small ones can be far off, and in four salts with nearly degenerate d orbitals Fe's Mössbauer splittings were mostly 1.6 to 3 times too large."}, "notes": ["The gradients are for atoms at rest. Vzz is the tensor's principal value of largest size. A coupling is the size of eQVzz/h, for the isotope's tabulated quadrupole moment Q (Stone, IAEA, INDC(NDS)-0833, 2021). A site's number counts its element's sites in the structure's order.", "The gradients are those of the magnetic state, whose order, uneven filling of the orbitals or slight distortion can give a site a gradient or an asymmetry that the structure's symmetry forbids. Where it makes a site's atoms differ, the largest is given. An NQR line leaves out the hyperfine field of that order, which would split it.", "The remaining notes are on the crystal's structure and ground state.", "r²SCAN can give a metal moments that are too large, or that the real one lacks, and can choose the wrong order."], "caution": "Some of these results are doubtful; see the notes after them.", "structure": {"cell": {"a": 19.661, "b": 4.727, "c": 13.439, "beta": 122.85}, "sites": [["Ba", "4i", 0.085, 0, 0.4285], ["Ba", "4i", 0.0849, 0, 0.9511], ["Ba", "4i", 0.3398, 0, 0.2554], ["Ca", "4i", 0.3303, 0, 0.7375], ["Ag", "4i", 0.2635, 0, 0.4501], ["Ag", "4i", 0.2666, 0, 0.9519]], "relaxed_in": "r²SCAN", "starting_structure": "a calculated one from the Alexandria database"}, "values": {"sites": {"Ba1": {"Vzz_1e21_V_per_m2": 6.69, "asymmetry": 0.56, "Vzz_axis": "at 73° to its shortest bond (to Ag)", "isotope": "137Ba", "quadrupole_coupling_size_MHz": 38.2, "highest_NQR_line_MHz": 20.1}, "Ba2": {"Vzz_1e21_V_per_m2": 6.08, "asymmetry": 0.19, "Vzz_axis": "along c", "isotope": "137Ba", "quadrupole_coupling_size_MHz": 34.7, "highest_NQR_line_MHz": 17.4}, "Ba3": {"Vzz_1e21_V_per_m2": 2.53, "asymmetry": 0.11, "Vzz_axis": "at 65° to its shortest bond (to Ag)", "isotope": "137Ba", "quadrupole_coupling_size_MHz": 14.4, "highest_NQR_line_MHz": 7.22}, "Ca": {"Vzz_1e21_V_per_m2": 1.28, "asymmetry": 0.15, "isotope": "43Ca", "quadrupole_coupling_size_MHz": 1.26, "highest_NQR_line_MHz": 0.27}, "Ag1": {"Vzz_1e21_V_per_m2": 7.12, "asymmetry": 0.04}, "Ag2": {"Vzz_1e21_V_per_m2": 7.51, "asymmetry": 0.43}}}, "ground_state": {"method": "r²SCAN", "program": "dft", "energy_above_hull_meV_per_atom": 16, "magnetic_order": "ferromagnetic", "kind_of_order_is_decided_in_this_method": false}, "notes_on_the_results": {"notes": ["At Ca, Ag1 and Ag2, a coarser mesh of k-points may change the gradient by up to a quarter, or by 0.04 × 10²¹ V/m² where it is small."]}, "run_times": {"this_property": ["r²SCAN single point with electric field gradients, with its SCF unconverged, 2 runs (12 atoms, 400 k-points, spin-polarised): 7.9 to 17 min each on 16 vCPUs (AMD EPYC).", "r²SCAN single point with electric field gradients (12 atoms, 400 k-points, spin-polarised): 15 min on 32 vCPUs (AMD EPYC).", "r²SCAN single point with electric field gradients (12 atoms, 192 k-points, spin-polarised): 17 min on 16 vCPUs (AMD EPYC).", "Together these used 19 vCPU-hours."]}}